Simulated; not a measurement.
{"property": "capture of carriers at a defect's level", "host": "α-quartz SiO₂", "formula": "SiO2", "space_group": "P3_221", "defect": "C on a site of Si next to an interstitial Cu", "symbol": "C_Si–Cu_i", "level": "(+2/+1)", "method": "Every value is calculated by DFT, and not measured, in our plane-wave PAW DFT code. Each is under its method's name: the screened hybrid HSE06; DD-r²SCAN, which is r²SCAN with a share of 1/ε∞ = 0.417 of unscreened exact exchange; the middle-range hybrid HISS; or plain r²SCAN, whose gap is too narrow. The cell has 144 sites, on r²SCAN's lattice, with one mean-value k-point and smooth cutoffs centred on 510 eV (HSE06 and HISS) and 540 eV (DD-r²SCAN and r²SCAN). Each charge's start came from a search of many sites, shapes and spins in r²SCAN and HSE06, on an earlier build. HSE06 relaxed those starts. To find two states that a downhill path joins, one charge's structure is then given the other charge and relaxed. Each method relaxed both states at those spins, and followed each along the line through the minima, with closed shells kept unpolarised. Lower electronic states were searched for at both minima's structures, and not at the other points. The points take a looser SCF tolerance than the default, which moved a test's energy by under 0.2 meV. Where the carrier leaves its orbital on the defect, the difference of the two curves is extended as a straight line. Levels have Kumagai and Oba's correction (Phys. Rev. B 89, 195205), and count from that method's own band edges. The ions beyond the cell are added, as a second vibration that a point charge displaces, to the relaxation energies, Huang–Rhys factors, light, barriers and cross-sections. Cross-sections follow Alkauskas, Yan and Van de Walle (Phys. Rev. B 90, 075202), on each method's anharmonic curves. All take HSE06's electron–phonon coupling with the bands within 26 meV of the edge, uncorrected for the cell's charge, and a point charge's Sommerfeld factor at HSE06's harmonic mean mass. That analysis is by our own code. There is no spin–orbit coupling, dispersion term, vibrational entropy or narrowing of the gap by vibrations.", "lab_check": {"result": "This kind missed most of the marks that were set before it was compared with measurements. Only its levels passed. The figures are HSE06's, mostly for Si, Ge and GaN, and no gate oxide or silicon nitride was checked.", "levels": "Passed in HSE06 and DD-r²SCAN, and missed in the other two. 55 of 57 were found, and missed by 0.13 eV on average (10% of the gap), and by up to 0.67. DD-r²SCAN's missed by 0.13, HISS's by 0.18 and r²SCAN's by 0.28. Differences within a host missed by 0.14 eV, which is 90% of their mean size, though those over 0.2 eV had the right sign in 93% of pairs. The only three in oxides (Ga₂O₃ and ZnO) were all about 0.4 eV too shallow (34 to 71% of their depth). HSE06's gaps of GaN and AlN are 8% too narrow, and the other hybrids' 5 to 16% too wide. Oxides' gaps may be further off.", "relaxation_energies": "Missed. 20 were too large by 0.17 eV on average (53% of the measured mean), as an offset and not a factor, and the other hybrids' were larger still. In GaN about 0.07 eV of that comes from how the measured ones are defined. Changes within a host were good to 28%, and those over 0.1 eV had the right sign in 96% of pairs. Ten phonon energies were 37% too low, largely as they leave out the ions beyond the cell.", "light": "Missed. All 16 energies were too low, by 0.45 eV on average (17%; DD-r²SCAN's missed by 12% and HISS's by 11%) and by up to 1.3 in ZnO, though changes over 0.2 eV within a host all had the right sign. Ten widths in GaN were within 11% on average, but their order was unreliable.", "cross_sections": "Missed badly. 30 of 44 got a value. The 16 that release under three times their relaxation energy were off by a median factor of 10, and by up to 10⁵. The other 14 were off by a median factor of about 6,000, and by up to 10¹⁰ or more, nearly all too low, as were all 7 at attractive centres.", "barriers": "Missed. The cross-sections' own had a value for only 11, which missed by 0.02 eV on average, or as much as their size. Of the 16 classical barriers on the curves, 8 were under 0.1 eV, and the rest were 0.12 to 2.3 eV. So a high barrier or a small cross-section here doesn't show that the real capture is slow."}, "known_error": "A random sample, of 69 levels of 25 defects, was repeated in HSE06 in a cell about twice as large, at one k-point. In gaps over 2 eV the levels moved by 0.3% of the gap on average, the relaxation energies by 1.5% of their mean and the barriers by 5% of theirs. In narrower gaps those were 1.3%, 7% and 27%, the last mostly in a few cases. Cross-sections typically moved under twofold, but at worst by over 10⁵ (in Ge). By the later, fuller set of those repeats, about one in nine distances between the minima, and one in seven Huang–Rhys factors, moved by 10% or more. Searching 26 crossings in all coordinates changed their barriers by about 20% of their mean, and lowered 5 by over 0.1 eV. In a small cell, VASP's HSE06 repeated 172 sums of the two relaxation energies to 0.3% of their mean in the wider gaps, and to 0.5% in the narrower. In one more it ended in another electronic state, and was 55% higher. A barrier that rests on an extended curve is rough. Searching 61 defects again, with three times the random moves, found a lower state at 7 of their 183 stable charges (4%).", "definitions": "Q is the mass-weighted distance along the straight line from the higher charge's minimum (x = 0) to the lower's (x = 1). A charge's relaxation energy is its energy at the other's structure above its own minimum. Its phonon energy is from the cell's curvature along Q about that minimum, and its Huang–Rhys factor counts the phonons in its relaxation. A barrier on the curves is the least classical energy at which the two states meet, with the carrier at its band's edge. Tunnelling or a crossing off the line can make a real activation energy far lower, and a repulsive centre's field adds to it. Marcus's is (released − λ)²/4λ, for the mean relaxation energy λ, where the two are within twofold. A capture is inverted if it releases more than the final charge's relaxation energy. Light's energies are vertical ones, between the level and that band's edge. They're given where they lie in the gap and both charges keep the carrier on the defect, and don't show that it glows. A width is at half height, for a Gaussian. It takes one vibration along the line for all those in the cell, and so is narrower than they would give wherever soft and stiff ones both take part. A cross-section is for direct capture by many phonons alone, into one final structure, and is the coefficient over √(3kT/m), with the density-of-states mass. It leaves out capture through excited or hydrogen-like states, other vibrations, Auger capture and light, so a real one can be far larger. The carrier is taken to be in its band, though many oxides trap holes by themselves. A host's atom between the sites, with an empty site beside it, has sometimes just swung aside by about 1 Å, with its bonds whole. A small v is a vacancy.", "notes_with_values_in_HSE06_unless_they_name_another_method": ["Some of these results are doubtful; see the notes after them."], "band_gap_eV": {"HSE06": 7.82, "DD-r²SCAN": 10.58, "HISS": 8.97, "r²SCAN": 6.61}, "level_above_valence_band_eV": {"HSE06": 2.11, "DD-r²SCAN": 4.2, "HISS": 2.7, "r²SCAN": 1.23}, "distance_between_the_minima_u½Å": {"HSE06": 4.64, "DD-r²SCAN": 4.91, "HISS": 4.91, "r²SCAN": 4.66}, "longest_move_of_an_atom_Å": {"HSE06": 0.43, "DD-r²SCAN": 0.45, "HISS": 0.43, "r²SCAN": 0.44}, "part_of_each_relaxation_energy_from_ions_beyond_the_cell_eV": 0.33, "states": [{"charge": 2, "net_spin_μB": 1, "structure_in_HSE06": "One C lies 0.79 Å from a 4-fold site of Si, with 3 O at 1.26 to 1.29 Å. One Cu lies between the sites, with 3 O at 1.80 to 2.14 Å and 1 Si at 2.60 Å. Those two atoms are 3.39 Å apart.", "relaxation_energy_eV": {"HSE06": 1.17, "DD-r²SCAN": 1.23, "HISS": 1.22, "r²SCAN": 1.08}, "phonon_energy_meV": {"HSE06": 23, "DD-r²SCAN": 22, "HISS": 23, "r²SCAN": 22}, "Huang_Rhys_factor": {"HSE06": 39.0, "DD-r²SCAN": 43.0, "HISS": 42.0, "r²SCAN": 37.0}}, {"charge": 1, "net_spin_μB": 0, "structure_in_HSE06": "One C lies 0.78 Å from a 4-fold site of Si, with 3 O at 1.27 to 1.29 Å. One Cu lies between the sites, with 2 O at 1.82 to 1.92 Å. Those two atoms are 3.21 Å apart.", "relaxation_energy_eV": {"HSE06": 1.36, "DD-r²SCAN": 1.41, "HISS": 1.43, "r²SCAN": 1.31}, "phonon_energy_meV": {"HSE06": 20, "DD-r²SCAN": 19, "HISS": 19, "r²SCAN": 19}, "Huang_Rhys_factor": {"HSE06": 55.0, "DD-r²SCAN": 59.0, "HISS": 60.0, "r²SCAN": 53.0}}], "electron_capture": {"reaction": "C_Si–Cu_i(+2) + e⁻ → C_Si–Cu_i(+1)", "centre": "attractive", "energy_released_eV": {"HSE06": 5.71, "DD-r²SCAN": 6.38, "HISS": 6.28, "r²SCAN": 5.38}, "barrier_on_the_curves_eV": {"HSE06": "over 2.5", "DD-r²SCAN": "over 2.5", "HISS": "over 2.5", "r²SCAN": "over 2.5"}, "Marcus's_barrier_eV": {"HSE06": "over 2.5", "DD-r²SCAN": "over 2.5", "HISS": "over 2.5", "r²SCAN": "over 2.5"}, "emitted_light_eV": {"HSE06": 4.35, "DD-r²SCAN": 4.96, "HISS": 4.85, "r²SCAN": 4.07}, "its_width_at_0_K_eV": {"HSE06": 0.59, "DD-r²SCAN": 0.59, "HISS": 0.59, "r²SCAN": 0.58}, "absorbed_light_that_frees_the_carrier_eV": {"HSE06": 6.88, "DD-r²SCAN": 7.61, "HISS": 7.5, "r²SCAN": 6.46}, "doubts_on_the_cross_section": "In HSE06 the capture releases over three times its relaxation energy, where one vibration gives far too little, and other routes usually take over. An attractive centre often captures much faster through its hydrogen-like states.", "direct_multiphonon_cross_section_at_300_K_cm²": {"HSE06": "under 1e-24", "DD-r²SCAN": "under 1e-24", "HISS": "under 1e-24", "r²SCAN": "under 1e-24"}, "in_HSE06": {"coupling_eV_per_u½Å": 0.017, "coupling_taken_at": "C_Si–Cu_i(+1)", "Sommerfeld_factor_at_300_K": 51.0}}, "hole_capture": {"reaction": "C_Si–Cu_i(+1) + h⁺ → C_Si–Cu_i(+2)", "centre": "repulsive", "energy_released_eV": {"HSE06": 2.11, "DD-r²SCAN": 4.2, "HISS": 2.7, "r²SCAN": 1.23}, "barrier_rests_on_an_extended_curve_in": "r²SCAN", "barrier_on_the_curves_eV": {"HSE06": 0.29, "DD-r²SCAN": "over 2.5", "HISS": 0.74, "r²SCAN": 0.01}, "Marcus's_barrier_eV": {"HSE06": 0.14, "DD-r²SCAN": 1.57, "HISS": 0.35, "r²SCAN": 0.0}, "emitted_light_eV": {"HSE06": 0.94, "DD-r²SCAN": 2.97, "HISS": 1.47, "r²SCAN": 0.14}, "its_width_at_0_K_eV": {"HSE06": 0.54, "DD-r²SCAN": 0.54, "HISS": 0.54}, "absorbed_light_that_frees_the_carrier_eV": {"HSE06": 3.47, "DD-r²SCAN": 5.62, "HISS": 4.12, "r²SCAN": 2.54}, "doubts_on_the_cross_section": "A point charge overstates the repulsion of so heavy or weakly screened a carrier.", "direct_multiphonon_cross_section_at_300_K_cm²": {"HSE06": "under 1e-24", "DD-r²SCAN": "under 1e-24", "HISS": "under 1e-24", "r²SCAN": "under 1e-24"}, "in_HSE06": {"coupling_eV_per_u½Å": 0.0012, "coupling_taken_at": "C_Si–Cu_i(+2)", "Sommerfeld_factor_at_300_K": 4.2e-10}}, "agreement_between_methods": {"the_level_lies": {"in the gap's lower half": "HSE06, DD-r²SCAN, HISS and r²SCAN"}, "the_lower_barrier_on_the_curves_is": {"the hole's": "HSE06, HISS and r²SCAN", "neither, within 0.05 eV or both too high": "DD-r²SCAN"}, "the_electron's_capture_is": {"inverted": "HSE06, DD-r²SCAN, HISS and r²SCAN"}, "the_hole's_capture_is": {"inverted": "HSE06, DD-r²SCAN, HISS and r²SCAN"}, "range_of_λ_among_the_hybrids_as_percent_of_its_mean": 5}, "atoms_in_HSE06": {"orbital_that_takes_the_carrier": "By Löwdin's projections at x = 0.5 and one k-point, which can make like atoms differ, it has 75% on Cu1 (mostly d), 10% on O4 (mostly p) and 5% on O6 (mostly p), and 0% on the half of the atoms that is furthest from the defect.", "bonds_and_near_distances_that_change_most_Å_from_+2_to_+1": ["O6–Cu1 2.142 → 2.771", "O7–Cu1 2.406 → 2.707", "Si1–Cu1 2.603 → 2.719", "Si2–O6 1.647 → 1.602", "Si1–O6 1.680 → 1.642", "Si1–O8 1.589 → 1.618"], "columns": "atom | place at x = 0, in Å from the defect's middle | move to x = 1, in Å | moments at x = 0 and 1, in μB | Bader charges likewise", "nearest_atoms": ["C1 | 1.50 0.39 0.69 | 0.01 0.01 -0.04 | 0.00 0.00 | 2.50 2.50", "Cu1 | -1.50 -0.39 -0.69 | 0.07 0.09 0.23 | 0.74 0.00 | 1.28 0.69", "O1 | 1.89 -0.45 1.56 | 0.02 0.01 -0.04 | 0.00 0.00 | -1.42 -1.42", "O2 | 2.15 0.57 -0.39 | 0.01 0.02 -0.03 | 0.00 0.00 | -1.39 -1.39", "O3 | 0.47 1.13 0.94 | 0.04 0.03 -0.01 | 0.00 0.00 | -1.42 -1.43", "O4 | 0.00 -1.29 -0.29 | 0.10 0.03 -0.08 | 0.11 0.00 | -1.42 -1.50", "O5 | -3.13 0.63 -0.87 | 0.06 0.04 0.16 | 0.02 0.00 | -1.61 -1.63", "O6 | -1.21 -1.65 -2.40 | 0.19 -0.23 -0.30 | 0.06 0.00 | -1.61 -1.68", "O7 | -2.93 -0.69 1.22 | -0.31 0.00 0.30 | 0.03 0.00 | -1.65 -1.68", "Si1 | -0.04 -2.40 -1.46 | 0.02 0.03 -0.04 | 0.01 0.00 | 3.33 3.33", "Si2 | -2.59 -1.99 -3.24 | 0.09 -0.04 -0.05 | 0.00 0.00 | 3.35 3.35", "O8 | 1.31 -2.60 -2.28 | 0.10 -0.11 0.08 | 0.00 0.00 | -1.67 -1.67"]}, "curves_in_HSE06": {"columns": "x | Q in u½Å | the cell's energy in eV above its own minimum, of C_Si–Cu_i(+2) | of C_Si–Cu_i(+1). Brackets mark a point that the curve leaves out, as one charge's electrons are changing their state there or before it, and a dash one that wasn't obtained.", "points": ["-0.91 | -4.24 | 2.691 | 5.699", "-0.75 | -3.47 | 1.477 | 4.174", "-0.55 | -2.57 | 0.659 | 2.943", "-0.36 | -1.69 | 0.237 | 2.091", "0.00 | 0.00 | 0.000 | 1.025", "0.25 | 1.16 | 0.071 | 0.559", "0.50 | 2.32 | 0.251 | 0.246", "0.75 | 3.48 | 0.510 | 0.062", "1.00 | 4.64 | 0.841 | 0.000", "1.38 | 6.40 | 1.497 | 0.148", "1.75 | 8.14 | 2.381 | 0.623", "2.10 | 9.78 | 3.495 | 1.426", "2.45 | 11.40 | 4.935 | 2.623"]}, "repeats": {"HSE06_in_72_sites_at_one_k_point": {"level_above_valence_band_eV": 2.25, "distance_u½Å": 3.97, "relaxation_energies_eV": [1.18, 1.33], "barriers_eV": {"electron": "over 2.5", "hole": 0.36}, "sum_of_that_cell's_own_two_relaxation_energies_at_those_structures_eV": {"HSE06 in our DFT code": 1.674, "HSE06 in VASP 6.6.1, at 600 eV": 1.678, "the RPA on HSE06's orbitals, in our DFT code, for which one k-point is rough, above all in a narrow gap": 1.706}}, "HSE06_in_288_sites_at_one_k_point": {"level_above_valence_band_eV": 2.11, "distance_u½Å": 4.26, "relaxation_energies_eV": [1.16, 1.32], "barriers_eV": {"electron": "over 2.5", "hole": 0.3}, "cross_sections_at_300_K_cm²": {"electron": "under 1e-24", "hole": "under 1e-24"}}, "hole's_barrier_in_HSE06_by_a_search_in_all_coordinates_eV": "0.22, by extrapolation"}, "host_crystal": {"primitive_cell_Å": ["4.9192 0.0000 0.0000", "-2.4596 4.2602 0.0000", "0.0000 0.0000 5.4160"], "supercell_matrix": [[-2, 1, 0], [-2, -3, 0], [2, 1, 2]], "nearest_image_Å": 13, "means_over_directions_in_r²SCAN": {"optical_permittivity": 2.4, "static_permittivity": 4.5, "mean_longitudinal_optical_phonon_meV": 124}, "masses_of_one_band_and_valley_in_HSE06": {"electron": {"density_of_states": 0.49, "harmonic_mean": 0.49}, "hole": {"density_of_states": 4.2, "harmonic_mean": 3.0}}}, "notes_on_the_results": {"notes_with_values_in_HSE06_unless_they_name_another_method": ["This C_Si–Cu_i(+1) lies 0.20 eV above the lowest that was found at that charge, and so is metastable. The level between the two charges' lowest states is at 1.92 eV from the valence band's edge.", "A level that involves a strongly relaxed state can depend on the cell. "]}, "run_times": ["HSE06 relaxation and search for lower electronic states in our DFT code, 4 runs (145 atoms): 18 to 31 s each on one H100.", "HSE06 in our DFT code: both charges' relaxations, the points of both curves, and the searches for lower electronic states, 3 runs (73 to 289 atoms): 103 to 466 s each on one H100.", "HSE06 relaxation of the perfect supercell, and band edges in the primitive cell, in our DFT code, 3 runs (72 to 288 atoms): 14 to 18 s each on one H200.", "HSE06 electron–phonon couplings with the band edges in our DFT code, 2 runs (145 to 289 atoms): 126 to 392 s each on one H100.", "DD-r²SCAN in our DFT code: both charges' relaxations, the points of both curves, and the searches for lower electronic states (145 atoms): 210 s on one H100.", "DD-r²SCAN relaxation of the perfect supercell, and band edges in the primitive cell, in our DFT code (144 atoms): 14 s on one H200.", "HISS in our DFT code: both charges' relaxations, the points of both curves, and the searches for lower electronic states (145 atoms): 196 s on one H100.", "HISS relaxation of the perfect supercell, and band edges in the primitive cell, in our DFT code (144 atoms): 24 s on one H200.", "r²SCAN in our DFT code: both charges' relaxations, the points of both curves, and the searches for lower electronic states (145 atoms): 585 s on 32 vCPUs (AMD EPYC 9755).", "r²SCAN relaxation of the perfect supercell, and band edges in the primitive cell, in our DFT code (144 atoms): 10 s on 32 vCPUs (AMD EPYC).", "HSE06 search for the two states' crossing in all coordinates, in our DFT code (145 atoms): 246 s on one H100.", "two points in the RPA on HSE06's orbitals in our DFT code, in the small cell, 2 runs (73 atoms): 136 to 205 s each on one H100."]}